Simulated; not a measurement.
{"material": "amorphous SiO₂/largely crystalline HfO₂ with an oxide layer of 50% Na and 50% Nb", "family": "dipole layers between amorphous silica and largely crystalline hafnia", "design": {"dopant": "Na", "codopant": "Nb", "share": 50}, "added_cations_1e14_per_cm2": {"Na": 3.63, "Nb": 3.63}, "method": "Learned potentials made this structure. NEP89 quenched the two films, and PET-MAD relaxed them, and then, with every mass set to 25 u, melted the middle of the stack at 5000 K, held it at 3200 K for 4.5 ps, cooled it to 1400 K in 9 ps and then to 100 K, and relaxed it. r²SCAN at 500 eV (PAW, Γ point, dipole correction) then relaxed it for up to 12 steps, towards 0.12 eV/Å. Atoms tagged 0 stayed where the potentials put them, and those tagged 2 moved as one body. The undoped stacks' and crystalline oxides' values were calculated beforehand in the DFT code, with the same PAW files. A threshold shift is the vacuum step of a blank, which is the same stack with a layer of HfO₂, less this stack's.", "check_against_measurements": "This method missed its check: for six elements, differences between mean shifts were 0.32 V off, where 0.25 was allowed and predicting no change gives 0.44. That supports a large change's direction, and not its size. The other quantities are unchecked. No measured shift was compared for Na. No measured shift was compared for Nb.", "limits": "There is no silicon channel, gate metal or fixed charge, and the layer was put at the interface by hand. The potentials have no explicit long-range electrostatics. PET-MAD's energies favour large dipoles more than r²SCAN's do, so it probably exaggerates differences between layers. The slab's free faces can set its gap. The melt's height is fixed by an assumed volume for each oxide, which the added thickness mostly repeats.", "note": "This is one small glass. Its step scatters from glass to glass by 0.6 to 1.2 V, depending on the layer, so only the mean of many is a prediction. A state's shares are as the DFT code divides it among the atoms, and another division would give other shares.", "zero_of_the_shifts": "The blank only adds HfO₂ to HfO₂, which should shift nothing, yet its vacuum step lies 0.26 ± 0.05 V from that of the stack with no layer, for an unknown cause. So the zero of these shifts is unsure by about that much, and those from the blank were mostly more negative than the measured ones.", "threshold_shift_of_all_cells_V": {"mean": -1.181, "standard_error": 0.086, "cells": 126, "mean_from_the_stack_with_no_layer": -0.92}, "r2SCAN": {"vacuum_step_hafnia_less_silica_eV": -0.215, "slab_gap_eV": 3.705, "highest_filled_state_shares": {"O": 0.95, "Si": 0.0, "Hf": 0.05, "Nb": 0.0, "Na": 0.0}, "lowest_empty_state_shares": {"O": 0.34, "Si": 0.01, "Hf": 0.09, "Nb": 0.55, "Na": 0.01}, "threshold_shift_V": -0.956, "largest_force_left_eV_per_angstrom": 0.083, "dopants": {"Na": {"effective_coordination_number": 4.63, "oxygen_bond_angstrom": 2.412, "share_of_its_oxygens_on_Si": 0.29, "share_of_its_oxygens_on_Hf": 0.71}, "Nb": {"effective_coordination_number": 4.23, "oxygen_bond_angstrom": 1.881, "share_of_its_oxygens_on_Si": 0.17, "share_of_its_oxygens_on_Hf": 0.72}}, "Si_O_Si_bridges": 45, "oxygens_on_one_Si": 6, "O_O_bonds": 0}, "structure_from_the_learned_potentials": {"cell_angstrom": [10.5, 10.5, 29.0], "elements": "O O O O O Si Si O O O O O O O Si O O Si O O O Si Si Si Si O O Si O O O Si O Si O O O O O O O Si O O O Si O Si O O Si Si O O Si O Si O O Si Si O O O Si O Si O O Si O Si Hf Hf Hf Hf Hf O O O O Hf O O Hf O Hf Hf Hf O O O O Hf O Hf O O O O O O O O O O O O O O O Hf Hf O Hf O Hf O O O Hf O Hf O O O O Hf O Hf O Hf Hf Hf O O O O O O O O O Hf Nb O Na Na O Na O Nb O O O O O O O Na Nb Nb O O", "tags": "11101111001111100001111010001011000001101101100001000001001011000110000121212121212221212211122211122221221121121221221211112211111121221221221111111111111111111111", "positions_angstrom": [[3.356, 8.985, 13.201], [2.791, 9.721, 10.734], [2.133, 4.465, 10.17], [6.349, 4.383, 5.894], [7.071, 8.908, 9.531], [4.803, 4.23, 12.883], [1.937, 3.724, 11.607], [5.476, 5.406, 11.91], [3.03, 7.819, 6.246], [0.044, 4.913, 8.625], [6.715, 6.139, 16.15], [7.047, 1.712, 11.054], [8.312, 9.708, 11.995], [5.369, 2.685, 12.733], [4.001, 9.307, 11.777], [4.617, 9.996, 6.415], [5.6, 1.878, 5.9], [1.66, 4.864, 8.681], [2.139, 3.711, 7.649], [3.234, 4.095, 12.478], [9.489, 5.52, 14.419], [5.484, 1.63, 11.508], [2.611, 9.822, 9.117], [7.954, 4.515, 6.158], [5.888, 6.753, 11.071], [3.749, 8.804, 8.595], [10.024, 2.492, 7.58], [2.183, 3.877, 6.028], [4.546, 2.278, 10.347], [4.959, 3.397, 7.974], [0.411, 10.282, 12.454], [8.328, 2.646, 11.301], [3.728, 3.622, 5.598], [8.817, 10.15, 6.294], [9.662, 0.844, 5.563], [1.021, 2.878, 5.432], [1.15, 9.013, 8.593], [5.034, 0.108, 11.835], [6.194, 6.518, 9.478], [2.187, 6.271, 8.086], [10.004, 2.681, 14.765], [0.374, 1.023, 11.414], [5.723, 0.973, 8.373], [9.506, 8.454, 10.086], [0.072, 0.41, 9.942], [6.803, 7.678, 8.445], [1.872, 5.429, 5.619], [10.202, 9.527, 9.077], [5.679, 7.827, 7.276], [4.81, 7.956, 11.298], [5.149, 3.364, 6.346], [10.038, 2.383, 5.952], [9.385, 9.998, 7.796], [8.171, 4.303, 7.774], [5.798, 0.552, 6.791], [3.099, 0.89, 8.647], [9.48, 3.697, 8.522], [8.848, 3.365, 5.412], [9.575, 1.85, 11.98], [4.233, 8.568, 7.081], [8.047, 8.615, 10.826], [8.958, 3.213, 9.945], [7.244, 10.468, 6.411], [8.555, 5.945, 5.642], [9.135, 7.288, 6.361], [0.696, 4.423, 12.412], [4.459, 1.931, 8.778], [8.223, 7.359, 7.72], [0.26, 7.228, 6.539], [1.817, 6.752, 6.574], [8.934, 8.699, 5.56], [9.521, 9.708, 13.122], [0.951, 1.464, 23.152], [10.438, 5.261, 19.48], [3.546, 3.214, 22.067], [10.324, 8.474, 19.508], [8.794, 6.714, 22.043], [9.333, 3.279, 19.867], [2.429, 4.963, 21.771], [9.02, 10.14, 19.952], [7.674, 4.965, 21.759], [10.014, 8.831, 15.807], [4.917, 3.218, 23.54], [7.359, 10.208, 23.577], [6.211, 1.463, 23.163], [5.696, 10.424, 18.315], [3.547, 6.716, 22.064], [7.929, 6.783, 17.808], [8.792, 10.214, 22.042], [2.103, 3.212, 23.588], [5.167, 9.051, 15.674], [8.824, 1.615, 18.014], [3.75, 3.273, 19.862], [6.211, 4.964, 23.16], [10.161, 3.214, 23.518], [0.955, 4.962, 23.154], [9.811, 7.859, 17.63], [7.361, 7.331, 11.622], [9.203, 5.108, 17.865], [4.956, 1.47, 21.581], [4.956, 8.464, 21.58], [7.36, 6.714, 23.574], [2.102, 6.714, 23.58], [4.499, 6.516, 17.779], [7.675, 8.464, 21.756], [10.203, 1.468, 21.562], [3.794, 10.197, 19.987], [3.594, 1.537, 17.752], [10.204, 8.468, 21.564], [3.942, 6.705, 20.029], [6.287, 2.732, 19.146], [6.213, 8.462, 23.158], [4.862, 4.998, 19.312], [7.359, 3.215, 23.576], [0.955, 8.465, 23.151], [1.032, 6.922, 19.627], [3.544, 10.217, 22.063], [4.915, 10.217, 23.535], [9.75, 8.236, 13.739], [2.1, 10.215, 23.584], [2.075, 0.154, 17.514], [10.498, 0.047, 16.686], [4.809, 1.454, 19.412], [7.101, 0.583, 15.965], [10.162, 6.715, 23.518], [4.915, 6.716, 23.54], [0.982, 10.096, 19.216], [4.537, 8.455, 19.131], [1.315, 8.029, 15.552], [3.176, 8.798, 15.177], [2.109, 3.521, 15.906], [8.932, 1.47, 15.997], [8.792, 3.215, 22.044], [10.153, 1.255, 19.447], [2.428, 1.466, 21.768], [10.204, 4.962, 21.566], [7.955, 8.407, 16.196], [2.43, 8.468, 21.77], [4.954, 4.969, 21.581], [6.475, 8.107, 18.383], [10.159, 10.22, 23.517], [7.675, 1.464, 21.765], [6.765, 5.272, 18.778], [7.889, 3.493, 18.238], [6.482, 9.552, 16.797], [1.157, 1.984, 18.233], [2.061, 6.798, 17.512], [0.978, 6.704, 13.657], [4.412, 4.111, 17.328], [5.563, 2.402, 15.613], [1.589, 4.682, 18.459], [4.919, 5.664, 16.119], [7.734, 3.114, 16.302], [5.06, 4.502, 14.441], [3.716, 6.738, 15.242], [1.591, 2.12, 11.435], [3.167, 8.892, 17.683], [9.168, 10.498, 14.485], [8.911, 6.796, 19.857], [7.726, 6.966, 14.132], [9.694, 4.007, 13.562], [2.511, 3.296, 17.574], [2.558, 0.086, 15.615], [8.121, 3.82, 12.416]]}, "structure_after_r2SCAN": {"cell_angstrom": [10.5, 10.5, 29.0], "elements": "O O O O O Si Si O O O O O O O Si O O Si O O O Si Si Si Si O O Si O O O Si O Si O O O O O O O Si O O O Si O Si O O Si Si O O Si O Si O O Si Si O O O Si O Si O O Si O Si Hf Hf Hf Hf Hf O O O O Hf O O Hf O Hf Hf Hf O O O O Hf O Hf O O O O O O O O O O O O O O O Hf Hf O Hf O Hf O O O Hf O Hf O O O O Hf O Hf O Hf Hf Hf O O O O O O O O O Hf Nb O Na Na O Na O Nb O O O O O O O Na Nb Nb O O", "tags": "11101111001111100001111010001011000001101101100001000001001011000110000121212121212221212211122211122221221121121221221211112211111121221221221111111111111111111111", "positions_angstrom": [[3.328, 9.124, 13.162], [2.804, 9.779, 10.702], [2.168, 4.485, 10.148], [6.349, 4.383, 5.894], [7.067, 8.931, 9.498], [4.79, 4.29, 12.86], [1.932, 3.765, 11.586], [5.448, 5.451, 11.864], [3.03, 7.819, 6.246], [0.044, 4.913, 8.625], [6.69, 6.416, 16.012], [7.041, 1.772, 11.035], [8.306, 9.777, 11.927], [5.373, 2.753, 12.718], [4.007, 9.38, 11.756], [4.617, 9.996, 6.415], [5.6, 1.878, 5.9], [1.66, 4.864, 8.681], [2.139, 3.711, 7.649], [3.227, 4.115, 12.46], [9.533, 5.675, 14.364], [5.486, 1.686, 11.506], [2.611, 9.839, 9.097], [7.954, 4.515, 6.158], [5.869, 6.803, 11.063], [3.749, 8.804, 8.595], [10.024, 2.492, 7.58], [2.183, 3.877, 6.028], [4.533, 2.296, 10.334], [4.959, 3.397, 7.974], [0.431, 10.321, 12.39], [8.329, 2.688, 11.306], [3.728, 3.622, 5.598], [8.817, 10.15, 6.294], [9.662, 0.844, 5.563], [1.021, 2.878, 5.432], [1.15, 9.013, 8.593], [5.063, 0.154, 11.807], [6.189, 6.537, 9.474], [2.187, 6.271, 8.086], [10.105, 2.832, 14.679], [0.373, 1.069, 11.37], [5.723, 0.973, 8.373], [9.497, 8.452, 10.069], [0.069, 0.432, 9.903], [6.803, 7.678, 8.445], [1.872, 5.429, 5.619], [10.202, 9.527, 9.077], [5.679, 7.827, 7.276], [4.801, 8.012, 11.29], [5.149, 3.364, 6.346], [10.038, 2.383, 5.952], [9.385, 9.998, 7.796], [8.171, 4.303, 7.774], [5.798, 0.552, 6.791], [3.098, 0.902, 8.602], [9.48, 3.697, 8.522], [8.848, 3.365, 5.412], [9.565, 1.865, 11.952], [4.233, 8.568, 7.081], [8.037, 8.652, 10.799], [8.971, 3.223, 9.94], [7.244, 10.468, 6.411], [8.555, 5.945, 5.642], [9.135, 7.288, 6.361], [0.686, 4.5, 12.333], [4.456, 1.934, 8.775], [8.223, 7.359, 7.72], [0.26, 7.228, 6.539], [1.817, 6.752, 6.574], [8.934, 8.699, 5.56], [9.517, 9.808, 13.054], [0.925, 1.817, 22.987], [10.403, 5.597, 19.331], [3.519, 3.567, 21.902], [10.316, 8.814, 19.367], [8.768, 7.067, 21.879], [9.308, 3.619, 19.694], [2.403, 5.316, 21.606], [9.01, 10.486, 19.781], [7.648, 5.318, 21.594], [10.022, 9.066, 15.726], [4.89, 3.571, 23.375], [7.332, 10.561, 23.412], [6.184, 1.815, 22.998], [5.661, 10.729, 18.16], [3.52, 7.069, 21.899], [7.901, 7.086, 17.693], [8.766, 10.567, 21.878], [2.076, 3.564, 23.423], [5.174, 9.31, 15.537], [8.824, 1.921, 17.86], [3.734, 3.607, 19.699], [6.185, 5.317, 22.995], [10.134, 3.566, 23.354], [0.929, 5.314, 22.989], [9.804, 8.129, 17.522], [7.347, 7.381, 11.601], [9.182, 5.427, 17.702], [4.929, 1.823, 21.417], [4.93, 8.817, 21.415], [7.333, 7.067, 23.41], [2.075, 7.067, 23.416], [4.469, 6.809, 17.612], [7.649, 8.816, 21.591], [10.177, 1.82, 21.397], [3.753, 10.55, 19.81], [3.582, 1.884, 17.574], [10.177, 8.821, 21.399], [3.925, 7.057, 19.86], [6.283, 3.027, 18.934], [6.186, 8.814, 22.994], [4.843, 5.335, 19.16], [7.333, 3.568, 23.412], [0.928, 8.818, 22.986], [1.002, 7.251, 19.521], [3.518, 10.57, 21.898], [4.889, 10.57, 23.37], [9.749, 8.354, 13.703], [2.074, 10.567, 23.419], [2.084, 0.484, 17.381], [10.481, 0.303, 16.571], [4.79, 1.797, 19.244], [7.086, 0.851, 15.802], [10.136, 7.068, 23.353], [4.889, 7.068, 23.375], [0.977, 10.427, 19.069], [4.536, 8.81, 19.008], [1.325, 8.264, 15.535], [3.165, 9.048, 15.143], [2.09, 3.965, 15.765], [8.935, 1.691, 15.865], [8.766, 3.568, 21.879], [10.154, 1.586, 19.293], [2.401, 1.819, 21.604], [10.177, 5.315, 21.401], [7.945, 8.671, 16.089], [2.404, 8.82, 21.606], [4.927, 5.322, 21.416], [6.452, 8.418, 18.263], [10.133, 10.573, 23.352], [7.648, 1.816, 21.6], [6.745, 5.568, 18.623], [7.896, 3.796, 18.047], [6.475, 9.834, 16.661], [1.134, 2.307, 18.038], [2.077, 7.106, 17.47], [1.075, 6.799, 13.781], [4.401, 4.407, 17.205], [5.538, 2.634, 15.609], [1.572, 5.002, 18.356], [4.896, 5.935, 15.974], [7.778, 3.383, 16.105], [5.045, 4.63, 14.396], [3.72, 6.973, 15.034], [1.579, 2.172, 11.376], [3.173, 9.204, 17.523], [9.165, 10.668, 14.367], [8.874, 7.13, 19.704], [7.767, 7.131, 14.08], [9.699, 4.159, 13.515], [2.484, 3.649, 17.42], [2.521, 0.356, 15.474], [8.125, 3.888, 12.382]]}, "run_times": ["melt and quench of 2 cells with the learned potential PET-MAD, 64 runs (164 atoms): 2,143 to 8,063 s each on 4 vCPUs (AMD EPYC, Intel Xeon).", "r²SCAN relaxation, 127 runs (164 atoms): 98 to 1,112 s each on 16 vCPUs (AMD EPYC, Intel Xeon).", "HSE06 single point, 3 runs (164 atoms): 463 to 929 s each on 16 vCPUs (AMD EPYC, Intel Xeon)."]}